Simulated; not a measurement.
{"formula": "SrAg(CO3)2", "space_group": "C2/c", "property": "magnetic ordering temperature, exchange couplings and magnons", "method": {"name": "r²SCAN fit to collinear orders' energies, with a classical Monte Carlo", "program": "The DFT code and UppASD 6.0.2", "known_error": "Our tests had too few crystals with such spins to give its error."}, "notes": ["The couplings are from the energies of collinear orders, with the relaxed crystal held. 19 runs were made, in cells of up to 40 atoms. The k-meshes have 40 to 84 points.", "The magnons are from linear spin-wave theory without anisotropy.", "The Curie–Weiss temperature is much rougher than an ordering temperature, and can have the wrong sign where couplings compete.", "A coupling's neighbours are the number of such pairs that an atom of its first site has, on average.", "With the same couplings, quantum spins S would have mean-field and Curie–Weiss temperatures (S + 1)/S times as large as these classical ones.", "The remaining notes are on the crystal's structure and ground state.", "r²SCAN can choose the wrong magnetic order, or give one to a crystal that really has none."], "caution": "The crystal's structure or ground state is in some doubt; see the notes after the results.", "structure": {"cell": {"a": 7.885, "b": 10.71, "c": 6.929, "beta": 111.9}, "sites": [["Ag", "4e", 0, 0.1122, 0.25], ["Sr", "4e", 0, 0.5885, 0.25], ["C", "8f", 0.2487, 0.3484, 0.2832], ["O", "8f", 0.1243, 0.3987, 0.1281], ["O", "8f", 0.1477, 0.076, 0.5754], ["O", "8f", 0.2281, 0.2694, 0.7013]], "relaxed_in": "r²SCAN", "starting_structure": "a calculated one from the Alexandria database"}, "values": {"neel_temperature_K": 75, "mean_field_temperature_K": 133, "curie_weiss_temperature_K": -164, "model_keeps_the_order": true, "magnon_bandwidth_meV": 77, "fastest_magnon_speed_km_per_s": 36, "slowest_magnon_speed_km_per_s": 21, "mean_spins_with_what_they_induce_μB": {"Ag": 0.9}, "chief_couplings": [{"pair": "Ag–Ag", "distance_Å": 4.22, "neighbours": 2, "spins": "opposed", "J_meV": -11.2}, {"pair": "Ag–Ag", "distance_Å": 5.11, "neighbours": 2, "spins": "opposed", "J_meV": -8.0}, {"pair": "Ag–Ag", "distance_Å": 6.65, "neighbours": 4, "spins": "parallel", "J_meV": -0.32}, {"pair": "Ag–Ag", "distance_Å": 8.33, "neighbours": 2, "spins": "parallel", "J_meV": -0.5}, {"pair": "Ag–Ag", "distance_Å": 8.48, "neighbours": 4, "spins": "parallel", "J_meV": -0.43}]}, "ground_state": {"method": "r²SCAN", "program": "dft", "energy_above_hull_meV_per_atom": 69, "magnetic_order": "antiferromagnetic"}, "notes_on_the_results": {"notes": ["They are fitted to E = −Σ J e·e over pairs of unit vectors, so a positive J favours parallel spins. There are 9 couplings, out to 8.5 Å, which take in those of longer bonds. Of the couplings, 4 are too small to tell from none, and taken as none. The fit misses the energies by 0.47 meV per spin, where those energies span 39 meV per spin. With only 7 of the couplings it misses by 0.77, so the others may be standing in for something else, and the results are rough. Divalent silver is like divalent copper, for which KCuF₃ came out over four times too warm, and it has hardly been tested here.", "All of one atom's couplings add up to: Ag +34.4 meV. In such a sum each counts as positive where it favours this order. In the model, parallel spins lie 38 meV per spin above this order, with the structure held.", "In the model this order is stable against every small turn, so no spiral, canting or other order lies lower.", "The remaining notes are on the crystal's structure and ground state.", "Started from a learned potential's guess instead, DFT relaxes the crystal into another form, with space group C2/c and 13.14 Å³ per atom, which is 36 meV per atom lower, and which the energy above the hull doesn't count.", "In r²SCAN, a gap as narrow as this crystal's is often half the real one, or less."]}, "run_times": {"this_property": ["r²SCAN single point, 19 runs (spin-polarised): from 9 s (20 atoms, 84 k-points) to 62 s (40 atoms, 48 k-points) on 16 vCPUs (AMD EPYC), summing to 8.7 min.", "UppASD, classical Heisenberg Monte Carlo temperature scan with the model's ground state and spin waves (2 spins and 14 couplings per cell, supercells of some thousands of spins): 22 s on 16 vCPUs (AMD EPYC).", "Together these used 2.4 vCPU-hours."]}}